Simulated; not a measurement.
{"formula": "Cu2HgSiTe2Se2", "space_group": "C2", "property": "surface energy and band edges", "of": {"face": "(0 0 1)", "termination": "half a plane of Hg, with Te at 0.73 Å beneath it as cut"}, "method": {"name": "r²SCAN+rVV10 on a slab, with HSE06 for the band edges that are marked so", "program": "dft", "known_error": "In our tests on ten faces, ionisation energies were on average 0.4 eV off in HSE06 and 0.8 in r²SCAN, and up to 1.1 and 1.7 too low (MgO), and seven faces' affinities 0.3 and 0.4 eV off on average, and up to 0.9 and 1.2; the surface energy is untested."}, "notes": ["The cut leaves half of one plane on each side, and a face that ends in a whole plane can have very different values.", "The cut breaks 5.3 Cu–Te (2.56 Å), 2.7 Hg–Se (2.72 Å) and 2.7 Hg–Te (2.80 Å) bonds per nm², for the two new faces together.", "The slab is bare and stoichiometric. A learned potential (PET-OMat) chose its cut and starting positions, from which r²SCAN+rVV10 relaxed it, with its middle held. A reconstruction may have been missed.", "The values leave out spin–orbit coupling.", "The remaining notes are on the crystal's structure and ground state.", "r²SCAN+rVV10 puts Cu's and Ag's filled d levels too high, so such a compound's gap is typically 0.6 to 1.1 eV too narrow, and can close."], "caution": "Some of these results are doubtful; see the notes after them.", "structure": {"cell": {"a": 12.661, "b": 5.932, "c": 5.909, "beta": 116.7}, "sites": [["Cu", "4c", 0.2499, 0, 0.2774], ["Hg", "2a", 0, 0.507, 0], ["Si", "2b", 0, 0.0332, 0.5], ["Te", "4c", 0.1391, 0.7859, 0.8607], ["Se", "4c", 0.1297, 0.2366, 0.4011]], "relaxed_in": "r²SCAN+rVV10", "starting_structure": "a calculated one from the Open Quantum Materials Database", "slab": {"atoms": 64, "thickness_A": 21.1, "surface_cell": {"a": 5.93, "b": 12.66, "gamma": 90.0}}}, "values": {"surface_energy_J_per_m2": 0.52, "ionisation_energy_eV": 4.65, "electron_affinity_eV": 4.41, "ionisation_energy_hse06_eV": 5.05, "electron_affinity_hse06_eV": 4.22, "gap_at_face_eV": 0.23, "tensile_surface_stress_averaged_over_directions_N_per_m": 0.3, "outer_atoms_move_out_from_slab_middle_A": {"Hg": -1.19}}, "ground_state": {"method": "r²SCAN+rVV10", "program": "dft", "energy_above_hull_meV_per_atom": 31, "magnetic_order": "none"}, "notes_on_the_results": {"notes": ["Relaxing moves Hg atoms by up to 1.2 Å, so the values are of a face that has rearranged, and may no longer end as it was cut.", "Another cut of this face gives 0.49 J/m², as the mean of its two sides.", "Another cut of this face, which the learned potential puts about as low or lower, wasn't calculated to the end or failed a check."]}, "run_times": {"this_property": ["The learned potential PET-OMat, first guess at the structure, which DFT may not use (8 atoms): 18 s on 4 vCPUs (Intel Xeon).", "The learned potential PET-OMat, screening and relaxations of candidate slabs, 3 runs (at most 128 atoms): from 46 s (1 face) to 5.6 min (15 faces) on 16 vCPUs, summing to 7.3 min.", "r²SCAN+rVV10 relaxation in a fixed cell (24 atoms, 16 k-points, cell with vacuum, 6 steps): 2.0 min on 4 vCPUs (Intel Xeon 6975P-C).", "r²SCAN+rVV10 relaxation in a fixed cell, 5 runs (cell with vacuum): from 45 s (32 atoms, 16 k-points, 5 steps) to 3.7 min (64 atoms, 12 k-points, 8 steps) on 16 vCPUs (AMD EPYC), summing to 11 min.", "r²SCAN+rVV10 single point, 4 runs: from 29 s (8 atoms, 175 k-points) to 1.7 min (24 atoms, 25 k-points, cell with vacuum) on 4 vCPUs, summing to 3.5 min.", "r²SCAN+rVV10 single point, 20 runs: from 16 s (16 atoms, 105 k-points) to 4.3 min (64 atoms, 40 k-points, cell with vacuum) on 16 vCPUs (AMD EPYC), summing to 29 min.", "r²SCAN+rVV10 single point, 4 runs: from 34 s (8 atoms, 150 k-points) to 4.1 min (8 atoms, 1,040 k-points) on 4 vCPUs (Intel Xeon), summing to 12 min.", "r²SCAN+rVV10 single point, 2 runs (48 atoms, 15 k-points, cell with vacuum): 78 to 79 s each on 16 vCPUs (AMD EPYC).", "r²SCAN+rVV10 single point with band energies, 4 runs (cell with vacuum): from 68 s (32 atoms, 25 k-points, bands at 28 k-points) to 4.0 min (64 atoms, 15 k-points, bands at 17 k-points) on 16 vCPUs (AMD EPYC), summing to 12 min.", "r²SCAN+rVV10 single point with band energies, 2 runs (8 atoms, bands at 1 k-point): 15 s (75 k-points) and 24 s (5×5×5 k-mesh) on 4 vCPUs (AMD EPYC).", "HSE06 single point with band energies, 2 runs (8 atoms, 75 k-points): 26 s (bands at 1 k-point) and 36 s (bands at 5 k-points) on 16 vCPUs.", "HSE06 single point (8 atoms, 75 k-points): 1.7 min on 16 vCPUs (Intel Xeon).", "HSE06 single point, 4 runs (cell with vacuum): from 67 s (24 atoms, 9 k-points) to 5.7 min (48 atoms, 6 k-points) on 16 vCPUs (AMD EPYC), summing to 17 min.", "r²SCAN+rVV10 relaxation in a fixed cell, 2 runs (48 atoms, cell with vacuum, 7 steps): 1.8 min (8 k-points) and 2.1 min (12 k-points) on 16 vCPUs (AMD EPYC).", "Together these used 24 vCPU-hours.", "These runs were for 6 cuts of its faces together."]}}